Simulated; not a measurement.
{"title": "AsH₂C(CH₃)₃(g) + Cl* → AsHC(CH₃)₃* + HCl(g), at a surface Ga atom on GaP(110)", "sort": "exchange with a surface group", "process": "epitaxy on GaP from the vapour, or its doping, pretreatment or contamination", "equation": "AsH₂C(CH₃)₃(g) + Cl* → AsHC(CH₃)₃* + HCl(g)", "surface": "GaP(110): unreconstructed, and the face of cleavage rather than the usual one of growth. It is clean but for the reacting site. The site is two bonded surface atoms (Ga and P), of which the first bears Cl and the second H. The step takes place at the first of those two atoms. In the equation, * marks a group on the surface.", "molecules": ["tert-butylarsine"], "series": [{"series": "exchange with a surface group, as the reaction changes (crystal: GaP; face: (110); cover of the other sites: none; other atom's group: H; at a surface Ga atom)", "what_changes": "the reaction", "here": "AsH₂C(CH₃)₃(g) + Cl* → AsHC(CH₃)₃* + HCl(g)"}, {"series": "exchange with a surface group, as the crystal changes (reaction: AsH₂C(CH₃)₃(g) + Cl* → AsHC(CH₃)₃* + HCl(g); face: (110); cover of the other sites: none; other atom's group: H)", "what_changes": "the crystal", "here": "GaP, at a surface Ga atom"}, {"series": "exchange with a surface group, as the face changes (reaction: AsH₂C(CH₃)₃(g) + Cl* → AsHC(CH₃)₃* + HCl(g); crystal: GaP; cover of the other sites: none; other atom's group: H; at a surface Ga atom)", "what_changes": "the face", "here": "(110)"}], "method": {"slab": "The slab has 5 atomic layers, and was built at the bulk's r²SCAN+rVV10 lattice constants. Its lowest layer is held, as is the underside's ending of H. The top's reconstruction and cover were chosen, and weren't tested against others. For this record DFT relaxed all but the 24 held atoms of the slab's 74 (Ga₃₀P₃₀H₁₃Cl), in a periodic cell of 11.53 by 10.87 Å at 90° (1.25 nm²) that is 27.5 Å high. Any DFT that went into making the slab beforehand, as for its lattice constants, was done in our DFT code, another plane-wave PAW code.", "dft": "Plane-wave PAW DFT in VASP 6.6.1, with a cutoff of 500 eV, a 2×2 mesh of k-points shifted from Γ by 0.5 and 0.5 of a step, Gaussian smearing of 0.02 eV and a dipole correction. Each gas is one molecule in a box, at the same cutoff. The PAW datasets are VASP's As_d, C_GW_new, Cl_h, Ga_d, H_GW and P_h, whose projectors are applied in real space on slabs. Structures were converged on r²SCAN+rVV10's own forces, to 0.03 eV/Å unless a doubt says otherwise, by our optimiser, in which a learned potential only chooses the next point. Each energy is then a single point from a fresh start, with its total moment held at a whole number. Where a closed shell on a slab had orbitals that polarise easily, or a narrow gap, a start with opposed moments was tried too, and a triplet if that won, if the gap was narrow or, in r²SCAN+rVV10, if one atom had filled and empty levels close together. A molecule with a small gap was tried at other total moments. Other methods began from r²SCAN+rVV10's moments, and on a slab kept an open shell's total. The lowest state is given, and that search can miss a lower one. The values in HSE06-D3(BJ), rev-vdW-DF2 and RPBE are such single points on r²SCAN+rVV10's structures, and not those methods' own minima or saddles. RPBE has no dispersion term, so can put a state that dispersion binds, as it does a large adsorbed molecule, far too high. Short launches in RPBE start each run, seed its spins, and print the charges of r²SCAN+rVV10's orbitals, which they then hold still. Their energies and forces, of which VASP can warn, aren't used.", "search": "Paths were searched with the potential PET-MAD (PET-MAD-S 1.6, learned from r²SCAN without spin), with D3(BJ) added. From 3 choices of reacting atoms it relaxed 80 poses with the bonds half made, tried to climb from 12 of them to saddles, and drove the bonds from 10 other starts, and found 8 paths, repeats included. A first search, which drew the gas to the group's own site, gave a higher path. This one drew it to the bare atoms beside that site. One of the lowest paths was then tried in DFT. A lower path, or another reaction altogether, may exist. Any barrier between the gas and the path's start wasn't searched for in DFT.", "zero_point_terms": "They are harmonic, from the vibrations of 13 atoms at and around the reacting bonds, with all the others held. Each is for r²SCAN+rVV10's own states, and needn't suit a method whose value is between others. None is given for a value whose free molecule isn't wholly among those atoms. DFT's are from central differences of 0.03 Å, which soften the turning of an X–H, so that a free H₂'s or HF's reads up to about 200i cm⁻¹. "}, "known_errors": ["This sort of step hasn't been checked against measurements. Where 17 of our saddles' energies from the gas were set against experiments, mostly for small molecules on silicon and metals, r²SCAN+rVV10 was off by 0.38 eV on average (70% of their mean size), and too low in 16. On the same structures the error was 0.30 eV (55%) in rev-vdW-DF2, 0.28 eV (51%) in RPBE. These checks, and any counts of repeated searches, are from calculations in our DFT code, another code. On our DFT code's structures for 81 cases, VASP's barriers and energies differed from that code's by a mean 0.016 eV in r²SCAN+rVV10 (1.4% of their mean size), by 0.009 eV or less in HSE06-D3(BJ) and RPBE (under 1%), and by 0.031 eV in rev-vdW-DF2 (3%). In the 38 quickest of 64 cases that were repeated whole, r²SCAN+rVV10's values differed by a median 0.013 eV (1%). But three of those searches ended with another path or site, and had values up to fourfold, or 1.5 eV, apart.", "In 94 random steps of this kind, a second search with two to four times the tries found a path more than 0.1 eV lower, or one with no barrier, in 6, where barriers averaged 1.0 eV. Six slower ones hadn't ended, and neither search can find a mechanism that wasn't among its routes.", "In our DFT code, a finer k-mesh moved barriers and reaction energies by under 0.01 eV on average (under 1%), and by 0.17 eV at most.", "Energies are electronic ones, extrapolated to no smearing, with no zero-point, thermal or entropy terms and no spin–orbit coupling. They hold for this slab and coverage, and the slab's size wasn't varied for this case."], "reacting_bonds": {"site_and_mechanism": "the molecule's H atom bonds to the surface group's Cl atom, and the rest of the molecule stays on the surface", "bonds_to_form": ["H89–Cl74"], "bonds_to_break": ["As75–H89"], "pairs_that_the_search_drew_together": ["As75–Ga4"], "bonds_free_to_break_or_stay": ["Ga5–Cl74"]}, "outcome": "No saddle was found. The atoms were dragged into the product's bonding, and fell out of it when they were let go. So as far as it was followed, the step needs only the rise to the products apart. The rest of the way to the gas wasn't calculated.", "values": [{"quantity": "rise with no saddle", "definition": "The energy of the products apart less that of the path's start. r²SCAN+rVV10 found no saddle on the way. The other methods didn't test for one.", "eV": {"r²SCAN+rVV10": 1.86, "HSE06-D3(BJ)": 1.93, "rev-vdW-DF2": 1.65, "RPBE": 1.13}, "agreement": "The slab's 3 methods with dispersion span 0.28 eV, or 15% of r²SCAN+rVV10's value.", "zero_point_term_to_add_eV": {"r²SCAN+rVV10": -0.08}}, {"quantity": "adsorption energy", "definition": "The energy of the path's start less that of the reactants apart. It's negative where the gas binds, before it reacts. Only places near the reacting sites were searched.", "eV": {"r²SCAN+rVV10": -1.34, "HSE06-D3(BJ)": -1.58, "rev-vdW-DF2": -1.17, "RPBE": -0.29}, "agreement": "The slab's 3 methods with dispersion agree on the sign, and span 0.41 eV, or 31% of r²SCAN+rVV10's value. RPBE, without dispersion, has the same sign as r²SCAN+rVV10."}, {"quantity": "reaction energy", "definition": "The energy of the products apart less that of the reactants apart. It's negative where the step releases energy. The surface after was relaxed from this path's end, and may not be in its lowest form.", "eV": {"r²SCAN+rVV10": 0.52, "HSE06-D3(BJ)": 0.35, "rev-vdW-DF2": 0.48, "RPBE": 0.85}, "agreement": "The slab's 3 methods with dispersion agree on the sign, and span 0.17 eV, or 33% of r²SCAN+rVV10's value. RPBE, without dispersion, has the same sign as r²SCAN+rVV10."}, {"quantity": "reaction energy to the lowest product found", "definition": "The same equation's energy, to the lowest product of a separate search over sites and conformers, which a learned potential proposed and DFT relaxed. This case's series take this value. Its route or site, before it relaxed: at the group's own site or near it. In it Ga5 is bonded to P3, P17, P2 and As75; As75 is bonded to H90, C76 and Ga5.", "eV": {"r²SCAN+rVV10": 0.44, "HSE06-D3(BJ)": 0.27, "rev-vdW-DF2": 0.39, "RPBE": 0.74}, "agreement": "The slab's 3 methods with dispersion agree on the sign, and span 0.17 eV, or 39% of r²SCAN+rVV10's value. RPBE, without dispersion, has the same sign as r²SCAN+rVV10."}], "notes": ["HSE06-D3(BJ)'s exact exchange is on VASP's coarser grid (PRECFOCK = Fast). "], "states": {"about": "All of these are r²SCAN+rVV10's, unless a key names another method. An atom's number is its place in the cell, and a bonded neighbour is any atom within about 1.3 times the sum of the covalent radii, which at a saddle can be a mere contact. Energies count from the surface before the step, with any arriving gas far away. Stiff vibrations are the harmonic ones above 1300 cm⁻¹, of the atoms around the reacting bonds alone. A slab's gap and edges are those of the whole thin slab at its k-points, surface states and underside included, so they aren't the material's own. Those points omit Γ, so they can overstate even the slab's gap, and serve only to compare states. Where a molecule has no bound empty level, its LUMO is a state of its box. The dipole is the whole cell's, and is positive where its positive end is on top. Bader's charges are from VASP's smooth valence density, in basins that critic2 found, and in tests lay up to 0.23 e from those of our DFT code (about 6% of Si's, and 10% of H's). ", "in_order": [{"state": "the surface before the step", "is": "a minimum", "lengths_Å": {"Ga5–Cl74": 2.18}, "stiff_vibrations_per_cm": [2402], "bonded_neighbours_Å": {"Ga4": "P1 2.27, P16 2.29, P2 2.34", "Ga5": "Cl74 2.18, P3 2.33, P17 2.36, P2 2.43", "Cl74": "Ga5 2.18"}, "bader_charges_e": {"Ga4": 0.81, "Ga5": 1.06, "Cl74": -0.61}, "gap_eV": {"r²SCAN+rVV10": 1.91, "HSE06-D3(BJ)": 2.39}, "band_edges_from_the_vacuum_eV": {"r²SCAN+rVV10": {"highest_filled": -6.01, "lowest_empty": -4.1}, "HSE06-D3(BJ)": {"highest_filled": -6.27, "lowest_empty": -3.88}}, "dipole_e_Å": -0.42}, {"state": "the arriving gas", "is": "a molecule of AsC₄H₁₁", "lengths_Å": {"As75–H89": 1.52}, "stiff_vibrations_per_cm": [2152, 2167], "bonded_neighbours_Å": {"As75": "H89 1.52, H90 1.52, C76 2.01", "H89": "As75 1.52"}, "bader_charges_e": {"As75": 0.71, "H89": -0.26}, "homo_lumo_gap_eV": {"r²SCAN+rVV10": 5.73, "HSE06-D3(BJ)": 5.98}}, {"state": "the path's start", "is": "a minimum", "energy_eV": -1.34, "lengths_Å": {"H89–Cl74": 3.78, "As75–H89": 1.5, "As75–Ga4": 2.55, "Ga5–Cl74": 2.21}, "stiff_vibrations_per_cm": [2230, 2253, 2388], "bonded_neighbours_Å": {"Ga4": "P1 2.32, P16 2.34, P2 2.38, As75 2.55", "Ga5": "Cl74 2.21, P3 2.33, P17 2.36, P2 2.40", "Cl74": "Ga5 2.21", "As75": "H89 1.50, H90 1.50, C76 2.00, Ga4 2.55", "H89": "As75 1.50"}, "bader_charges_e": {"Ga4": 0.83, "Ga5": 1.04, "Cl74": -0.64, "As75": 0.68, "H89": -0.17, "sum over the atoms from the gas": 0.25}, "gap_eV": {"r²SCAN+rVV10": 1.97, "HSE06-D3(BJ)": 2.45}, "dipole_e_Å": 0.34}, {"state": "the path's end", "is": "no minimum, but the point to which the atoms were dragged", "energy_eV": -0.51, "lengths_Å": {"H89–Cl74": 1.51, "As75–H89": 1.97, "As75–Ga4": 2.47, "Ga5–Cl74": 2.39}}, {"state": "the surface after the step", "is": "a minimum", "lengths_Å": {"As75–Ga4": 2.45}, "stiff_vibrations_per_cm": [2111, 2394], "bonded_neighbours_Å": {"Ga4": "P1 2.36, P16 2.39, P2 2.46, As75 2.45", "Ga5": "P3 2.28, P17 2.30, P2 2.32", "As75": "H90 1.53, C76 2.03, Ga4 2.45"}, "bader_charges_e": {"Ga4": 0.77, "Ga5": 0.81, "As75": 0.27}, "gap_eV": {"r²SCAN+rVV10": 1.86, "HSE06-D3(BJ)": 2.34}, "band_edges_from_the_vacuum_eV": {"r²SCAN+rVV10": {"highest_filled": -5.47, "lowest_empty": -3.61}, "HSE06-D3(BJ)": {"highest_filled": -5.76, "lowest_empty": -3.41}}, "dipole_e_Å": -0.08}, {"state": "the leaving gas", "is": "a molecule of HCl", "lengths_Å": {"H89–Cl74": 1.28}, "stiff_vibrations_per_cm": [2978], "bonded_neighbours_Å": {"Cl74": "H89 1.28", "H89": "Cl74 1.28"}, "bader_charges_e": {"Cl74": -0.3, "H89": 0.3}, "homo_lumo_gap_eV": {"r²SCAN+rVV10": 7.79, "HSE06-D3(BJ)": 8.31}}]}, "structures": {"about": "Positions in Å of the reacting groups and the atoms that hold them, with the vacuum along +z. The slab is periodic in its plane, so two bonded atoms may be printed a cell apart. The minima and saddles are r²SCAN+rVV10's.", "the path's start": "P1 -0.03 1.08 15.15; P2 3.84 1.36 14.86; P3 7.69 1.09 15.19; Ga4 1.76 2.51 14.85; Ga5 5.91 2.57 14.97; P16 1.92 4.01 13.07; P17 5.77 4.00 13.09; Cl74 5.72 3.75 16.84; As75 1.86 3.77 17.07; C76 0.40 3.68 18.43; C77 -0.93 4.04 17.80; H78 -1.72 4.00 18.56; H79 -0.93 5.05 17.37; H80 -1.21 3.33 17.01; C81 0.38 2.24 18.95; H82 -0.41 2.16 19.71; H83 0.15 1.53 18.16; H84 1.33 1.96 19.42; C85 0.76 4.66 19.54; H86 0.00 4.60 20.33; H87 1.73 4.43 19.99; H88 0.78 5.69 19.18; H89 2.24 5.22 17.01; H90 3.02 3.26 17.89", "the surface after the step": "P1 0.00 1.13 15.20; P2 3.81 1.33 14.81; P3 7.71 1.11 15.20; Ga4 1.78 2.68 15.13; Ga5 5.90 2.33 14.57; P16 1.91 3.97 13.13; P17 5.77 4.04 13.04; As75 2.76 3.49 17.23; C76 1.33 4.22 18.47; C77 -0.08 3.86 18.02; H78 -0.81 4.27 18.74; H79 -0.31 4.29 17.04; H80 -0.22 2.78 17.97; C81 1.62 3.63 19.85; H82 0.95 4.09 20.59; H83 1.45 2.55 19.86; H84 2.65 3.82 20.16; C85 1.53 5.74 18.51; H86 0.80 6.18 19.20; H87 2.53 6.00 18.85; H88 1.37 6.19 17.53; H90 2.59 2.04 17.71"}, "run_times": ["relaxations with the learned potential PET-MAD and D3(BJ) (74 atoms): 23 s on 8 vCPUs (Intel Xeon).", "search for the step's paths with the learned potential PET-MAD and D3(BJ), 2 runs (90 atoms): 1,001 to 3,968 s each on 16 vCPUs (AMD EPYC, Intel Xeon).", "r²SCAN+rVV10 relaxation in VASP, with the learned potential PET-MAD choosing the steps, 17 runs (74 to 90 atoms): 465 to 2,700 s each on 32 vCPUs (AMD EPYC, Intel Xeon).", "r²SCAN+rVV10 single point in VASP, after a rough start in RPBE, 21 runs (74 to 90 atoms): 369 to 1,892 s each on 32 vCPUs (AMD EPYC, Intel Xeon).", "r²SCAN+rVV10 relaxation of a molecule in VASP, with the learned potential PET-MAD choosing the steps, 3 runs (2 to 16 atoms): 53 to 1,611 s each on 8 vCPUs (AMD EPYC, Intel Xeon).", "r²SCAN+rVV10 single point of a molecule in VASP, after a rough start in RPBE, 3 runs (2 to 16 atoms): 108 to 206 s each on 8 vCPUs (AMD EPYC).", "r²SCAN+rVV10 search for saddles and their ends in VASP, with the learned potential PET-MAD choosing the steps, 2 runs (90 atoms): 18,063 to 24,145 s each on 32 vCPUs (AMD EPYC).", "search for the lowest product with the learned potential PET-MAD and D3(BJ), 2 runs (90 atoms): 195 to 336 s each on 16 vCPUs (AMD EPYC).", "rev-vdW-DF2 single point in VASP, after a rough start in RPBE, 6 runs (74 to 90 atoms): 266 to 1,021 s each on 32 vCPUs (AMD EPYC).", "RPBE single point in VASP, after a rough start in RPBE, 6 runs (74 to 90 atoms): 183 to 351 s each on 32 vCPUs (AMD EPYC, Intel Xeon).", "HSE06-D3(BJ) single point in VASP, after a rough start in RPBE, 6 runs (74 to 90 atoms): 2,145 to 4,325 s each on 32 vCPUs (AMD EPYC, Intel Xeon).", "rev-vdW-DF2 single point of a molecule in VASP, after a rough start in RPBE, 3 runs (2 to 16 atoms): 39 to 117 s each on 8 vCPUs (AMD EPYC, Intel Xeon).", "RPBE single point of a molecule in VASP, after a rough start in RPBE, 3 runs (2 to 16 atoms): 18 to 42 s each on 8 vCPUs (AMD EPYC, Intel Xeon).", "HSE06-D3(BJ) single point of a molecule in VASP, after a rough start in RPBE, 3 runs (2 to 16 atoms): 29 to 48 s each on 8 vCPUs (AMD EPYC, Intel Xeon).", "r²SCAN+rVV10 force constants by finite differences in VASP, 6 runs (74 to 90 atoms): 6,614 to 20,710 s each on 32 vCPUs (AMD EPYC, Intel Xeon).", "r²SCAN+rVV10 force constants by finite differences in VASP, 3 runs (2 to 16 atoms): 228 to 2,206 s each on 8 vCPUs (AMD EPYC, Intel Xeon)."]}